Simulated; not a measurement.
{"formula": "LuBiO2", "space_group": "R-3m", "property": "relaxed structure and formation energy", "method": {"name": "r²SCAN", "program": "dft", "known_error": "On oxides and halides in our tests, it missed measured formation enthalpies by 0.07 eV per atom and volumes by 1% on average. Its competing phases and elements may have used one too. Put on one zero, their energies agreed within 0.13 meV per atom in nine of ten, but about one magnetic run in fifty ended in another state."}, "notes": ["A learned potential took the relaxation's first steps, and DFT finished it. No distortion of lower symmetry was looked for, except any that an order of spins or orbitals brings, so the crystal may be unstable against one.", "The values with spin–orbit coupling rest on a further run, with no atom moved. All the others leave it out. In our tests on four compounds of Pb, formation energies lay 0.12 eV per atom below measured enthalpies on average without the coupling, and 0.03 below with it.", "The hull is built from a list of measured and predicted phases of these elements, in the same method. Most of those were relaxed by a learned potential and then loosely by DFT, which in a few left the potential's cell as it was.", "Without spin–orbit coupling, which lowers free atoms of Tl, Pb, Bi and Po, the cohesive energy is too high.", "The states at the Fermi level are averaged over about 0.1 eV.", "The formation energy is relative to hcp Lu (ferromagnetic in r²SCAN, unlike the real metal; the moments lower that metal by about 25 meV per Lu atom), rhombohedral Bi and O₂ molecules.", "Our list of phases has no other structure of this formula, so none was compared."], "values": {"formation_energy_eV_per_atom": -2.566, "energy_above_hull_meV_per_atom": 114, "cohesive_energy_eV_per_atom": 5.64, "band_gap_eV": 0.0, "states_at_fermi_level_per_eV_per_atom": 0.11, "unenhanced_sommerfeld_coefficient_mJ_per_K2_per_mol_of_atoms": 0.27, "density_g_per_cm3": 9.86, "volume_Å3_per_atom": 17.51, "magnetic_order": "none", "formation_energy_with_spin_orbit_eV_per_atom": -2.53, "band_gap_with_spin_orbit_eV": 0.0, "states_at_fermi_level_with_spin_orbit_per_eV_per_atom": 0.13, "dimensions_of_bonding": 3, "is_polar": false, "nearest_neighbours_Å": {"Lu–O": 2.24, "Bi–O": 2.39}, "neighbours": {"Lu": "6 O at 2.24 Å [LuO₆ octahedron, angles 80 to 100°]", "Bi": "2 O at 2.39 Å (180° apart)", "O": "3 Lu at 2.24 Å and 1 Bi at 2.39 Å"}, "shortest_distances_of_other_pairs_Å": {"Lu–Lu": 3.43, "Bi–Bi": 3.43, "Lu–Bi": 3.97}, "lowest_mixture_of_other_formulas": [{"formula": "Lu2O3", "space_group": "Ia-3", "share_of_atoms": 0.625, "formation_energy_eV_per_atom": -3.86, "structure_is_from": "the Materials Project"}, {"formula": "Bi2O3", "space_group": "P2_1/c", "share_of_atoms": 0.208, "formation_energy_eV_per_atom": -1.284, "structure_is_from": "the Materials Project"}, {"formula": "Bi", "share_of_atoms": 0.167}], "energy_above_that_mixture_meV_per_atom": 114}, "structure": {"cell": {"a": 3.426, "c": 20.675}, "sites": [["Lu", "3a", 0, 0, 0], ["Bi", "3b", 0, 0, 0.5], ["O", "6c", 0, 0, 0.3846]], "relaxed_in": "r²SCAN", "before_relaxation": {"source": "a calculated one from the Alexandria database", "space_group": "R-3m", "cell": {"a": 3.429, "c": 20.813}, "sites": [["Lu", "3a", 0, 0, 0], ["Bi", "3b", 0, 0, 0.5], ["O", "6c", 0, 0, 0.3841]]}}, "notes_on_the_results": {"notes": ["Through its 6 O, Lu shares edges with 6 Lu. That count leaves out Bi.", "No lower state came from starting with parallel spins."]}, "run_times": {"relaxation_and_ground_state": ["The learned potential PET-MAD, first guess at the structure, which DFT may not use (4 atoms): 10 s on 4 vCPUs (Intel Xeon).", "r²SCAN single point, 4 runs (4 atoms): from 3 s (338 k-points, light settings) to 4 s (338 k-points, spin-polarised, light settings) on 4 vCPUs (AMD EPYC), summing to 14 s.", "r²SCAN relaxation, 2 runs (4 atoms): 10 s (578 k-points, 5 steps) and 25 s (3,200 k-points, 6 steps) on 4 vCPUs.", "r²SCAN single point with band energies (4 atoms, 722 k-points, bands at 319 k-points): 16 s on 4 vCPUs (Intel Xeon Platinum 8259CL).", "r²SCAN single point with density of states (4 atoms, 2,646 k-points): 25 s on 4 vCPUs (Intel Xeon Platinum 8375C).", "r²SCAN+SOC single point with density of states (4 atoms, 2,646 k-points): 33 s on 4 vCPUs (Intel Xeon 6975P-C).", "Together these used 8.9 vCPU-minutes."]}}